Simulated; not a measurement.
{"formula": "TeI4", "space_group": "I4_1/amd", "property": "relaxed structure and ground state", "method": {"name": "PBE", "program": "VASP 6.6.1", "in_general": "The crystal is relaxed with density functional theory in VASP, a plane-wave PAW code, using PBE, a GGA functional, with spin. DFT starts from a learned potential's guess (PET-MAD or PET-OMat) where that lies near the starting structure, and from the starting structure too where the guess goes far. A few collinear magnetic orders are tried wherever a moment survives, and the relaxation keeps the starting symmetry unless such an order lowers it. All this is at 0 K, for perfectly ordered crystals, without zero-point energy, spin–orbit coupling, a Hubbard U or long-range dispersion forces. VASP gives the energies, forces and stresses, and our own optimiser moves the atoms and the cell, with the stress corrected for the finite cutoff.", "caveats": ["Spin–orbit coupling, which is left out, may narrow this gap. In our tests on 207 iodides, pooled over methods from PBE and r²SCAN to hybrids and G₀W₀, it took 0.2 eV off the gap in the median, and up to 0.5."]}, "values": {"volume_Å3_per_atom": 51.16, "density_g_per_cm3": 4.12, "formation_energy_eV_per_atom": -0.116, "band_gap_eV": 1.81, "least_direct_gap_eV": 1.81, "magnetic_order": "none"}, "structure": {"origin_choice": 2, "cell": {"a": 18.26, "c": 12.274}, "sites": [["Te", "16h", 0, 0.1172, 0.2322], ["I", "16h", 0, 0.1308, 0.4994], ["I", "16h", 0, 0.1297, 0.0051], ["I", "32i", 0.114, 0.0148, 0.2439]], "relaxed_in": "PBE", "starting_structure": "a calculated one from the Materials Project", "before_relaxation": {"space_group": "I4_1/amd", "origin_choice": 2, "cell": {"a": 17.337, "c": 12.095}, "sites": [["Te", "16h", 0, 0.1116, 0.23], ["I", "16h", 0, 0.124, 0.5014], ["I", "16h", 0, 0.1259, 0.0015], ["I", "32i", 0.1201, 0.0045, 0.2399]]}}, "notes_on_the_results": {"notes": ["Relaxed TeI₄: space group I4_1/amd, 40 atoms in the primitive cell, 51.16 Å³ per atom, 4.12 g/cm³", "Neighbours: Te has 6 I (3 at 2.80, 2 at 3.27 and 1 at 3.29 Å). I1 has 3 Te (2 at 3.27 and 1 at 3.29 Å). I2 has 1 Te at 2.80 Å. I3 has 1 Te at 2.80 Å.", "The strongest bonds, judged by their lengths, form separate Te₄I₁₆ groups, and the shortest contact between those is I–I at 4.46 Å.", "Formation energy: −0.116 eV per atom, from trigonal Te (space group P3_121) and solid I₂ (space group Cmce).", "Magnetism: no moments survive from a start with parallel spins.", "Band gap (PBE): 1.81 eV, direct, at a point near k = (0, 0, 0.48). The valence bands are as high at the zone-boundary point k = (0.5, 0, 0.5), to within 0.01 eV. Spin–orbit coupling, which is left out, may narrow this gap. In our tests on 207 iodides, pooled over methods from PBE and r²SCAN to hybrids and G₀W₀, it took 0.2 eV off the gap in the median, and up to 0.5. Here k is in the reciprocal axes of the conventional cell."]}, "run_times": {"this_calculation": ["The learned potential PET-MAD, first guess at the structure, which DFT may not use (40 atoms): 12 s on 4 vCPUs (AMD EPYC).", "VASP, PBE single point (40 atoms, 4 k-points, spin-polarised, light settings): 3.9 min on 32 vCPUs (AMD EPYC).", "The learned potential PET-OMat, finite-difference Hessian to precondition DFT's relaxation, 3 runs (40 atoms): 9 to 10 s each on 4 vCPUs (AMD EPYC), summing to 28 s.", "VASP, PBE relaxation, 3 runs (40 atoms): from 11 min (3 k-points, 5 steps) to 25 min (3×3×3 k-mesh, 5 steps) on 32 vCPUs (AMD EPYC), summing to 61 min.", "VASP, PBE single point with band energies (40 atoms, 4 k-points, bands at 68 k-points): 25 min on 32 vCPUs (Intel Xeon).", "Together these used 48 vCPU-hours."]}}